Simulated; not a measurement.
{"formula": "Rb2LiTiBr6", "space_group": "C2/m", "property": "effective masses", "method": {"name": "r²SCAN+U+rVV10 without spin–orbit coupling or phonons, as the bare bands' conductivity masses, averaged over each edge's carriers at 300 K", "program": "The DFT code and BoltzTraP2 26.3.1"}, "notes": ["A carrier's mass is the harmonic mean over directions.", "The distance to the next band is the least at one k-point, among the states within 0.1 eV of the edge.", "A density-of-states mass is that of one band with both spins which would hold as many carriers.", "The moments are held in their order, which a real crystal may have lost at 300 K. Another order, even of nearly the same energy, can halve or double a heavy mass.", "These masses can depend strongly on the U, and with the same U two codes differed by a quarter in one of our tests. Real carriers in such a crystal may hop as small polarons, which are left out.", "Coordinates of k are in the reciprocal axes of the conventional cell.", "The remaining notes are on the crystal's structure and ground state.", "In our tests on five chlorides and bromides, the gap in r²SCAN with a U was up to 1.5 eV too narrow.", "r²SCAN+U+rVV10 can choose the wrong magnetic order, or give one to a crystal that really has none.", "A U can give moments to a compound with one d electron that really has none, as it does the metal SrVO₃, and VO₂, whose ions really pair.", "With a U, an order of the d orbitals can distort a crystal far more than it really does."], "caution": "Some of these results are doubtful; see the notes after them.", "structure": {"cell": {"a": 12.777, "b": 7.374, "c": 6.306, "beta": 92.61}, "sites": [["Rb", "4i", 0.3302, 0, 0.2594], ["Li", "2a", 0, 0, 0], ["Ti", "2c", 0, 0, 0.5], ["Br", "4i", 0.1657, 0, 0.7586], ["Br", "8j", 0.082, 0.2478, 0.2703]], "relaxed_in": "r²SCAN+U+rVV10 (U = 1.4 eV on Ti)", "starting_structure": "a calculated one, made by putting other elements into a structure from the Materials Project or the Crystallography Open Database and relaxing it with the learned potential PET-OMat"}, "values": {"electron_mass_mₑ": 4.1, "electron_masses_by_direction_mₑ": {"along b": 2.6, "at 8° from the normal to the ab plane": 4.8, "at 8° from a": 6.7}, "electron_density_of_states_mass_mₑ": 2.2, "effective_density_of_conduction_states_at_300_K_per_cm3": 8e+19, "conduction_bottom_at": "zone-boundary point k = (1, 0, −0.5)", "distance_to_the_next_conduction_band_of_its_spin_eV": 0.06, "distance_to_the_conduction_bottom_of_the_other_spin_eV": 0.7, "hole_mass_mₑ": 3.7, "hole_masses_by_direction_mₑ": {"at 3° from [101]": 2.7, "at 27° from c": 2.9, "along b": 11}, "hole_density_of_states_mass_mₑ": 2.8, "effective_density_of_valence_states_at_300_K_per_cm3": 1.2e+20, "valence_top_at": "zone-boundary point k = (1, 0, −0.5)", "distance_to_the_next_valence_band_of_its_spin_eV": 1.12, "distance_to_the_valence_top_of_the_other_spin_eV": 1.01}, "ground_state": {"method": "r²SCAN+U+rVV10", "program": "dft", "energy_above_hull_meV_per_atom": 0, "magnetic_order": "ferromagnetic", "kind_of_order_is_decided_in_this_method": false}, "notes_on_the_results": {"notes": ["The remaining notes are on the crystal's structure and ground state.", "The crystal's relaxation began in space group P-3m1 with 10 atoms in the primitive cell, and didn't keep that symmetry.", "The magnetic order is undecided, since the lowest states are too close to rank with confidence.", "The gap depends on the order: in r²SCAN+U+rVV10 and on the same k-points, another state, with opposed spins and no net moment, has a gap that is 0.23 eV wider."], "on_the_method": {"known_error": "We have no test on magnets or on bands as narrow as its electrons' and holes', whose masses depend strongly on the functional and the U, and whose real carriers often hop as small polarons."}}, "run_times": {"this_property": ["r²SCAN+U+rVV10 single point with band energies, 4 runs (10 atoms, 144 k-points, spin-polarised): from 21 s to 53 s (both of those: bands at 320 k-points) on 16 vCPUs, summing to 2.2 min.", "BoltzTraP2, band interpolation and Boltzmann transport (10 atoms, 3 bands, 303 irreducible k-points): 3 s on 4 vCPUs (AMD EPYC).", "Together these used 36 vCPU-minutes."]}}